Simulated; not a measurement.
{"formula": "Ti4Ta4Mo3", "space_group": "C2/m", "property": "orbital make-up of the electronic states", "method": {"name": "r²SCAN, with Löwdin's projections of the states", "program": "our DFT code", "known_error": "In our tests on 61 crystals, our DFT code and VASP agreed within 0.05 eV on a centre and 1 point on a share nine times in ten, but another choice of orbitals often changes a share by 10 to 60% of itself, and typically moves a centre by 0.1 eV, or by 0.3 for an early metal's d and 0.7 for a metal's p."}, "notes": ["Our DFT code projects the states on free atoms' orbitals, made orthogonal by Löwdin's method, and our own script averages over energy, so counts and shares are approximate.", "A shell's centre is the mean energy of the middle 80% of its filled states, over all its element's atoms, and its marks are the means around their 10% and 90% points. Its count includes its share of the bonds, so a formally empty shell has one too.", "Energies are from the Fermi level, and states are counted down to −17 eV. A shell may have gaps between its marks, so its centre is a mean and needn't be a level. Weight in a distant band can pull a mark far out, and the centre too.", "Densities of states are of both spins, and are converged to about 5%, except beside narrow peaks and in dips. Those at the Fermi level are averaged over about 0.1 eV, so beside a steep edge they take in its tail.", "The rest of the states lies in shells that aren't named, such as most elements' outer s, or in no orbital, as between the atoms. Most metals' empty p shells aren't projected on, so their neighbours' counts and shares take in part of that weight.", "These states are calculated without spin–orbit coupling, which would split Ta 5d."], "values": {"filled_shells": {"Ti 3d": {"electrons_per_atom": 2.9, "centre_eV": -1.48, "lower_mark_eV": -3.3, "upper_mark_eV": -0.3}, "Ta 5d": {"electrons_per_atom": 4.0, "centre_eV": -1.95, "lower_mark_eV": -3.6, "upper_mark_eV": -0.5}, "Mo 4d": {"electrons_per_atom": 5.4, "centre_eV": -2.01, "lower_mark_eV": -3.7, "upper_mark_eV": -0.7}}, "states_at_the_fermi_level_per_eV_per_atom": 0.97, "mean_states_per_eV_per_atom_in_ranges_from_the_fermi_level": {"−1.5 to 0 eV": 1.23, "−0.3 to 0 eV": 0.94, "0 to 0.3 eV": 0.98, "0 to 1.5 eV": 0.8}, "shares_at_the_fermi_level_percent": {"Ti 3d": 42, "Ta 5d": 29, "Mo 4d": 12, "the rest": 16}, "states_at_the_fermi_level_per_eV_per_atom_of_its_element": {"Ti 3d": 1.14, "Ta 5d": 0.79, "Mo 4d": 0.44}}, "structure": {"cell": {"a": 28.868, "b": 4.523, "c": 2.86, "beta": 95.34}, "sites": [["Ti", "4i", 0.091, 0, 0.7942], ["Ti", "4i", 0.275, 0, 0.0564], ["Ta", "4i", 0.1811, 0, 0.4527], ["Ta", "4i", 0.4541, 0, 0.6609], ["Mo", "2a", 0, 0, 0], ["Mo", "4i", 0.3645, 0, 0.8672]], "relaxed_in": "r²SCAN", "starting_structure": "a calculated one from the Alexandria database"}, "ground_state": {"method": "r²SCAN", "program": "our DFT code", "energy_above_hull_meV_per_atom": 56, "magnetic_order": "none"}, "notes_on_the_results": {"notes": ["Within 1.5 eV of the Fermi level the density of states, per eV and atom and averaged over about 0.1 eV, is highest (1.50) at −1.20 eV. It stays above half of that from −2.08 to +0.78 eV, which reaches beyond those 1.5 eV. Within 1.5 eV of the Fermi level it is lowest (0.57) at +1.00 eV."]}, "run_times": {"this_property": ["Our DFT code, r²SCAN single point with density of states (11 atoms, 768 k-points, 5,175-point k-mesh for the density of states): 2.1 min on 16 vCPUs (AMD EPYC)."]}}